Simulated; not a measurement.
{"formula": "C20H14OS", "space_group": "P2_1/m", "property": "Bader charges", "method": {"name": "r²SCAN+rVV10, with Bader's analysis of the density", "program": "our DFT code", "known_error": "In our tests on over 100 crystals, our DFT code's and VASP's mean charges of an element differed by 0.01 e in the median, and by about 0.3 e at most, in perchlorates, where our DFT code's match a calculation with all the electrons."}, "notes": ["Sites are numbered by element in the order of the structure's list, and are given only where an element's atoms differ by 0.05 e or more.", "A Bader charge is not an oxidation state: in a salt it's usually smaller, and in an alloy it also counts how the atoms share the space.", "Our own script averages the atoms' charges, and gives any maximum of the density on a bond between two like atoms of a non-metal or metalloid to those atoms."], "caution": "The crystal's structure or ground state is in some doubt; see the notes after the results.", "structure": {"cell": {"a": 10.123, "b": 6.51, "c": 11.351, "beta": 110.67}, "sites": [["C", "2e", 0.0404, 0.25, 0.0626], ["C", "2e", 0.0694, 0.25, 0.6159], ["C", "2e", 0.0834, 0.25, 0.496], ["C", "2e", 0.1048, 0.25, 0.2856], ["C", "2e", 0.1452, 0.25, 0.1807], ["C", "2e", 0.178, 0.25, 0.7358], ["C", "2e", 0.3196, 0.25, 0.759], ["C", "2e", 0.3849, 0.25, 0.998], ["C", "2e", 0.4278, 0.25, 0.8833], ["C", "2e", 0.592, 0.25, 0.4367], ["C", "2e", 0.6008, 0.25, 0.5618], ["C", "2e", 0.7011, 0.25, 0.3891], ["C", "2e", 0.719, 0.25, 0.6716], ["C", "2e", 0.8457, 0.25, 0.4541], ["C", "2e", 0.8579, 0.25, 0.1547], ["C", "2e", 0.8609, 0.25, 0.6845], ["C", "2e", 0.8979, 0.25, 0.0498], ["C", "2e", 0.9209, 0.25, 0.5919], ["C", "2e", 0.9509, 0.25, 0.3985], ["C", "2e", 0.9612, 0.25, 0.2757], ["H", "2e", 0.0702, 0.25, 0.9799], ["H", "2e", 0.1444, 0.25, 0.8166], ["H", "2e", 0.2558, 0.25, 0.1908], ["H", "2e", 0.36, 0.25, 0.6823], ["H", "2e", 0.4796, 0.25, 0.0822], ["H", "2e", 0.4858, 0.25, 0.367], ["H", "2e", 0.5004, 0.25, 0.5761], ["H", "2e", 0.6688, 0.25, 0.2872], ["H", "2e", 0.6959, 0.25, 0.7581], ["H", "2e", 0.7464, 0.25, 0.1406], ["H", "2e", 0.8161, 0.25, 0.9574], ["H", "2e", 0.9344, 0.25, 0.781], ["H", "4f", 0.3225, 0.1134, -0.0006], ["O", "2e", 0.554, 0.25, 0.8956], ["S", "2e", 0.2213, 0.25, 0.4416]], "relaxed_in": "r²SCAN+rVV10", "starting_structure": "a measured one from the Crystallography Open Database"}, "values": {"mean_charges_e": {"C": 0.01, "H": 0.05, "O": -1.21, "S": 0.25}, "charges_of_unlike_sites_e": {"C1": -0.02, "C2": 0.03, "C3": -0.26, "C4": -0.21, "C5": -0.01, "C6": -0.03, "C7": -0.05, "C8": -0.07, "C9": 0.98, "C10": -0.01, "C11": -0.03, "C12": -0.01, "C13": -0.01, "C14": 0.01, "C15": -0.03, "C16": -0.01, "C17": -0.03, "C18": 0.0, "C19": 0.01, "C20": 0.01, "H1": 0.03, "H2": 0.04, "H3": 0.05, "H4": 0.04, "H5": 0.02, "H6": 0.04, "H7": 0.05, "H8": 0.05, "H9": 0.08, "H10": 0.06, "H11": 0.07, "H12": 0.05, "H13": 0.05}, "mean_basin_volumes_Å3": {"C": 10.4, "H": 6.7, "O": 19.4, "S": 22.4}}, "ground_state": {"method": "r²SCAN+rVV10", "program": "our DFT code", "energy_above_hull_meV_per_atom": 198, "magnetic_order": "none"}, "notes_on_the_results": {"notes": ["The remaining notes are on the crystal's structure and ground state.", "Its volume ends 6% smaller than in the measured structure from which it began. The calculation leaves out thermal and zero-point expansion.", "In our tests on crystals of molecules, so narrow a gap in r²SCAN+rVV10 was typically 25 to 40% narrower than HSE06's, which may itself be too narrow."]}, "run_times": {"this_property": ["Our DFT code, r²SCAN+rVV10 single point with Bader charges (72 atoms, 54 k-points): 23 s on 16 vCPUs (AMD EPYC)."]}}